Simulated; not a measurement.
{"formula": "C8H10N2O7S", "space_group": "P-1", "property": "effective masses", "method": {"name": "r²SCAN+rVV10 without spin–orbit coupling or phonons, as the bare bands' conductivity masses, averaged over each edge's carriers at 300 K", "program": "The DFT code and BoltzTraP2 26.3.1"}, "notes": ["A carrier's mass is the harmonic mean over directions.", "The distance to the next band is the least at one k-point, among the states within 0.1 eV of the edge.", "Values are capped at 50 mₑ. A heavier mass is only rough, and the interpolation's noise can make it far too light.", "Coordinates of k are in the reciprocal axes of the conventional cell.", "The remaining notes are on the crystal's structure and ground state.", "In a crystal of molecules, the gap in r²SCAN+rVV10 was typically 35 to 45% narrower than by G₀W₀ in our tests."], "structure": {"cell": {"a": 7.123, "b": 8.845, "c": 9.883, "alpha": 82.9, "beta": 71.35, "gamma": 65.45}, "sites": [["C", "2i", 0.0225, 0.2643, 0.0001], ["C", "2i", 0.2006, 0.6933, 0.5977], ["C", "2i", 0.2143, 0.5349, 0.578], ["C", "2i", 0.2303, 0.7942, 0.482], ["C", "2i", 0.2658, 0.4757, 0.4392], ["C", "2i", 0.2774, 0.7366, 0.3444], ["C", "2i", 0.288, 0.3064, 0.4206], ["C", "2i", 0.2974, 0.5787, 0.3225], ["H", "2i", 0.0322, 0.4097, 0.137], ["H", "2i", 0.0522, 0.1015, 0.8567], ["H", "2i", 0.1662, 0.7362, 0.7041], ["H", "2i", 0.1973, 0.3344, 0.6573], ["H", "2i", 0.2189, 0.9173, 0.4982], ["H", "2i", 0.292, 0.1157, 0.8542], ["H", "2i", 0.2573, 0.7262, 0.9934], ["H", "2i", 0.2846, 0.2884, 0.0208], ["H", "2i", 0.3396, 0.5328, 0.2157], ["H", "2i", 0.3548, 0.1469, 0.2786], ["O", "2i", 0.0739, 0.9913, 0.2105], ["O", "2i", 0.1766, 0.4425, 0.6937], ["O", "2i", 0.1881, 0.6807, 0.9447], ["O", "2i", 0.2592, 0.2139, 0.522], ["O", "2i", 0.3414, 0.2622, 0.2862], ["O", "2i", 0.4, 0.7732, 0.069], ["O", "2i", 0.4253, 0.957, 0.2201], ["N", "2i", 0.1279, 0.1566, 0.8934], ["N", "2i", 0.1216, 0.3253, 0.0563], ["S", "2i", 0.294, 0.8743, 0.2013]], "relaxed_in": "r²SCAN+rVV10", "starting_structure": "a measured one from the Crystallography Open Database"}, "values": {"electron_mass_mₑ": 14, "electron_masses_by_direction_mₑ": {"at 8° from b": 5.1, "at 17° from a": "over 50", "normal to the ab plane": "over 50"}, "electron_density_of_states_mass_mₑ": 14, "effective_density_of_conduction_states_at_300_K_per_cm3": 1.3e+21, "conduction_bottom_at": "zone-boundary point k = (0, 0.5, −0.5)", "distance_to_the_next_conduction_band_eV": 0.02, "hole_mass_mₑ": 7.8, "hole_masses_by_direction_mₑ": {"along a": 2.6, "at 23° from [01−1]": "over 50", "at 14° from [1−1−1]": "over 50"}, "hole_density_of_states_mass_mₑ": 9.9, "effective_density_of_valence_states_at_300_K_per_cm3": 7.8e+20, "valence_top_at": "zone-boundary point k = (0, 0.5, −0.5)", "distance_to_the_next_valence_band_eV": 0.35}, "ground_state": {"method": "r²SCAN+rVV10", "program": "dft", "energy_above_hull_meV_per_atom": 144, "magnetic_order": "none"}, "notes_on_the_results": {"notes": ["Electrons, whose edge lies at the zone-boundary point k = (0, 0.5, −0.5): 5.13 mₑ at 8° from b, 68 at 17° from a and 710 normal to the ab plane, with a harmonic mean of 14.2. Their density-of-states mass, with all bands and valleys, is 14.1 mₑ. At the edge's own wavevector, the next band lies 0.14 eV higher. Among the states within 0.1 eV of the edge, that vertical distance falls to about 0.02 eV.", "Holes, whose edge lies at the zone-boundary point k = (0, 0.5, −0.5): 2.65 mₑ along a, 190 at 23° from [01−1] and 840 at 14° from [1−1−1], with a harmonic mean of 7.82. Their density-of-states mass, with all bands and valleys, is 9.85 mₑ. At the edge's own wavevector, the next band lies 0.53 eV lower. Among the states within 0.1 eV of the edge, that vertical distance falls to about 0.35 eV.", "The remaining notes are on the crystal's structure and ground state.", "Its volume ends 5% smaller than in the measured structure from which it began. The calculation leaves out thermal and zero-point expansion."], "on_the_method": {"known_error": "We have no test on crystals of molecules or on bands as narrow as its electrons' and holes', whose masses depend strongly on the functional, and whose real carriers often hop as small polarons."}}, "run_times": {"this_property": ["r²SCAN+rVV10 single point with band energies, 6 runs (56 atoms, 24 k-points): from 7 s (bands at 1 k-point) to 64 s (bands at 301 k-points) on 16 vCPUs, summing to 3.7 min.", "BoltzTraP2, band interpolation and Boltzmann transport (56 atoms, 4 bands, 486 irreducible k-points): 6 s on 4 vCPUs (AMD EPYC).", "Together these used 60 vCPU-minutes."]}}